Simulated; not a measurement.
{"formula": "Ni12In3Sb", "space_group": "P4/mmm", "property": "Mössbauer parameters", "of": {"nucleus": "121Sb"}, "method": {"name": "r²SCAN", "program": "dft", "known_error": "In our tests its isomer shifts missed 16 measured ones by 0.5 mm/s on average, and its quadrupole couplings missed 83 measured ones of various elements, three of them Sb's, by 10% in the median."}, "notes": ["The parameters are for atoms at rest. Velocities are for the γ ray of 37.13 keV. The coupling is eQVzz, for the ground level's tabulated quadrupole moment Q of −543 mb (Stone, IAEA, INDC(NDS)-0833, 2021).", "The hyperfine field rests on the calculated magnetic order, leaves out its orbital and dipolar parts, and isn't given as a value. At Sb in Pd₂MnSb it was 15% too large (Phys. Rev. C 13, OSTI 7362589).", "The isomer shift is against InSb, from the density at the nucleus by a straight line that is fitted to the measured shifts of 16 sites. In our tests that line put InSb itself at +0.47 mm/s, and not at zero. How well it ranks similar crystals hasn't been tested.", "Spin–orbit coupling is left out, which can move the gradients at and beside In and Sb. In our tests it moved some heavy elements' by next to nothing, and Bi's in Bi₂Se₃ by over half.", "The gradients are those of the magnetic state, whose order, uneven filling of the orbitals or slight distortion can give a site a gradient or an asymmetry that the structure's symmetry forbids."], "caution": "The crystal's structure or ground state is in some doubt; see the notes after the results.", "structure": {"cell": {"a": 3.692, "c": 14.795}, "sites": [["Ni", "1a", 0, 0, 0], ["Ni", "1b", 0, 0, 0.5], ["Ni", "2g", 0, 0, 0.2518], ["Ni", "4i", 0, 0.5, 0.1251], ["Ni", "4i", 0, 0.5, 0.3769], ["In", "1c", 0.5, 0.5, 0], ["In", "2h", 0.5, 0.5, 0.2499], ["Sb", "1d", 0.5, 0.5, 0.5]], "relaxed_in": "r²SCAN", "starting_structure": "a guess, made by putting other elements into a known structure and scaling its cell"}, "values": {"sites": {"Sb": {"isomer_shift_mm_per_s": 2.84, "quadrupole_coupling_mm_per_s": -0.63, "Vzz_1e21_V_per_m2": 1.44, "asymmetry": 0, "Vzz_axis": "along c", "contact_hyperfine_field_T": null}}}, "ground_state": {"method": "r²SCAN", "program": "dft", "energy_above_hull_meV_per_atom": 57, "magnetic_order": "antiferromagnetic", "kind_of_order_is_decided_in_this_method": false}, "notes_on_the_results": {"notes": ["At Sb the calculation gives a contact hyperfine field of zero.", "By Löwdin's projections, Sb's valence shell holds 1.61 s and 3.57 p electrons, of which the p orbital along the axis of Vzz holds 1.17 electrons, and the two across it 1.20 each on average. These counts move charge from anions to cations, so they compare only between sites with like neighbours, and to about 0.03 electron. In our tests an imbalance of under 0.2 electron followed the gradient poorly. In a few test crystals an s electron was worth about −19 mm/s of shift, and a p electron +1.", "The remaining notes are on the crystal's structure and ground state.", "The magnetic order is undecided, since the lowest states are too close to rank with confidence. DFT often gives a metal weak moments that the real one lacks, so this one's may not be real."]}, "run_times": {"this_property": ["r²SCAN single point with electric field gradients, 2 runs (32 atoms, spin-polarised): 1.8 min (128 k-points) and 4.0 min (242 k-points) on 16 vCPUs (Intel Xeon).", "r²SCAN single point (32 atoms, 648 k-points, spin-polarised): 9.5 min on 16 vCPUs (Intel Xeon).", "Together these used 4.1 vCPU-hours."]}}